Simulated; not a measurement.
{"formula": "Ba2RhIrSn4", "space_group": "Amm2", "property": "electric field gradients and quadrupole couplings", "method": {"name": "r²SCAN", "program": "dft", "known_error": "These runs use's own PAW data, which differ from the ground state's."}, "notes": ["The gradients are for atoms at rest. Vzz is the tensor's principal value of largest size. A coupling is the size of eQVzz/h, for the isotope's tabulated quadrupole moment Q (Stone, IAEA, INDC(NDS)-0833, 2021). A site's number counts its element's sites in the structure's order.", "Spin–orbit coupling is left out, which can move the gradients at and beside Ir and Sn. In our tests it moved some heavy elements' by next to nothing, and Bi's in Bi₂Se₃ by over half."], "caution": "Some of these results are doubtful; see the notes after them.", "structure": {"cell": {"a": 7.699, "b": 4.391, "c": 12.701}, "sites": [["Ba", "2a", 0, 0, 0], ["Ba", "2b", 0.5, 0, 0.104], ["Rh", "2a", 0, 0, 0.2695], ["Ir", "2b", 0.5, 0, 0.8341], ["Sn", "4c", 0.1976, 0, 0.7188], ["Sn", "4c", 0.3012, 0, 0.3831]], "relaxed_in": "r²SCAN", "starting_structure": "a calculated one from the Open Quantum Materials Database"}, "values": {"sites": {"Ba1": {"Vzz_1e21_V_per_m2": -9.81, "asymmetry": 0.93, "isotope": "137Ba", "quadrupole_coupling_size_MHz": 56.0, "highest_NQR_line_MHz": 31.8}, "Ba2": {"Vzz_1e21_V_per_m2": -11.4, "asymmetry": 0.68, "isotope": "137Ba", "quadrupole_coupling_size_MHz": 65.1, "highest_NQR_line_MHz": 35.0}, "Rh": {"Vzz_1e21_V_per_m2": -2.95, "asymmetry": 0.55}, "Ir": {"Vzz_1e21_V_per_m2": -11.4, "asymmetry": 0.95, "Vzz_axis": "along b", "isotope": "191Ir", "quadrupole_coupling_size_MHz": 225, "highest_NQR_line_MHz": 129}, "Sn1": {"Vzz_1e21_V_per_m2": 8.6, "asymmetry": 0.52}, "Sn2": {"Vzz_1e21_V_per_m2": 10.9, "asymmetry": 0.36}}}, "ground_state": {"method": "r²SCAN", "program": "dft", "energy_above_hull_meV_per_atom": 2, "magnetic_order": "none"}, "notes_on_the_results": {"notes": ["By Löwdin's projections in the DFT code, Ir's d orbitals hold 8.24 electrons, and dxy + dx²−y² − (dxz + dyz)/2 − dz² is +0.02, with z along the axis of Vzz. These counts move charge from anions to cations, so they compare only between sites with like neighbours, and to about 0.03 electron. A positive imbalance makes Vzz more positive, but uneven p orbitals, which aren't counted, often outweigh it.", "The gradient at Ir is less sure than the known error says.", "At Ba1, Ba2, Rh, Sn1 and Sn2, a coarser mesh of k-points may change the gradient by up to a quarter, or by 0.04 × 10²¹ V/m² where it is small.", "Where the asymmetry is near 1, Vzz's sign and axis say little."]}, "run_times": {"this_property": ["r²SCAN single point with electric field gradients (8 atoms, 1,920 k-points): 3.6 min on 4 vCPUs (Intel Xeon).", "r²SCAN single point with electric field gradients on a coarser k-mesh as a check (8 atoms, 900 k-points): 2.1 min on 4 vCPUs (Intel Xeon).", "r²SCAN single point (8 atoms, 432 k-points): 52 s on 4 vCPUs (AMD EPYC).", "Together these used 26 vCPU-minutes."]}}